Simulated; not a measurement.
{"formula": "CuSc5Se4", "space_group": "I4/m", "property": "Bader charges", "method": {"name": "r²SCAN, with Bader's analysis of the density", "program": "our DFT code", "known_error": "In our tests on over 100 crystals, our DFT code's and VASP's mean charges of an element differed by 0.01 e in the median, and by about 0.3 e at most, in perchlorates, where our DFT code's match a calculation with all the electrons."}, "notes": ["A Bader charge is not an oxidation state: in a salt it's usually smaller, and in an alloy it also counts how the atoms share the space.", "Our own script averages the atoms' charges, and gives any maximum of the density on a bond between two like atoms of a non-metal or metalloid to those atoms.", "Electrons between the atoms, as in an electride, count as an atom's unless the density has a maximum there.", "The remaining notes are on the crystal's structure and ground state.", "r²SCAN puts Cu's and Ag's filled d levels too high, so such a compound's gap is typically 0.6 to 1.1 eV too narrow, and can close."], "structure": {"cell": {"a": 8.592, "c": 5.46}, "sites": [["Cu", "2a", 0, 0, 0], ["Sc", "2b", 0, 0, 0.5], ["Sc", "8h", 0.0956, 0.2842, 0], ["Se", "8h", 0.1964, 0.5945, 0]], "relaxed_in": "r²SCAN", "starting_structure": "a calculated one from the Alexandria database"}, "values": {"mean_charges_e": {"Cu": -1.97, "Sc": 1.58, "Se": -1.48}, "mean_basin_volumes_Å3": {"Cu": 27.7, "Sc": 11.6, "Se": 29.0}}, "ground_state": {"method": "r²SCAN", "program": "our DFT code", "energy_above_hull_meV_per_atom": 28, "magnetic_order": "none"}, "run_times": {"this_property": ["Our DFT code, r²SCAN single point with Bader charges (10 atoms, 500 k-points): 29 s on 4 vCPUs (AMD EPYC)."]}}